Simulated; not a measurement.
{"formula": "BaPd5", "space_group": "P6/mmm", "property": "surface energy and work function", "of": {"face": "(1 0 -1 0)", "termination": "half a plane of BaPd, with Pd at 1.60 Å beneath it as cut"}, "method": {"name": "r²SCAN on a slab", "program": "dft", "known_error": "In our r²SCAN tests, work functions were 0.2 eV too low on average and up to 0.7 (37 faces of 16 crystals), and five elements' mean surface energies within 21% of measurement; compounds' are untested."}, "notes": ["The surface stress is rough: in our test on one face of a metal, it went from 0.8 to 1.9 N/m with the mesh and the thickness.", "The cut leaves half of one plane on each side, and a face that ends in a whole plane can have very different values.", "The cut breaks 37.3 Ba–Pd (3.20 to 3.53 Å) and 20.7 Pd–Pd (2.70 to 3.20 Å) bonds per nm², for the two new faces together.", "The slab is bare and stoichiometric. A learned potential (PET-OMat) chose its cut and starting positions, from which r²SCAN relaxed it. A reconstruction may have been missed, and no other thickness was tried."], "values": {"surface_energy_J_per_m2": 1.29, "work_function_eV": 2.8, "tensile_surface_stress_averaged_over_directions_N_per_m": 1.1, "outer_atoms_move_out_from_slab_middle_A": {"Ba": -0.32, "Pd": -0.18}}, "structure": {"cell": {"a": 5.547, "c": 4.354}, "sites": [["Ba", "1a", 0, 0, 0], ["Pd", "2c", "1/3", "2/3", 0], ["Pd", "3g", 0.5, 0, 0.5]], "relaxed_in": "r²SCAN", "starting_structure": "a calculated one from the Materials Project", "slab": {"atoms": 36, "thickness_A": 14.4, "surface_cell": {"a": 7.05, "b": 7.05, "gamma": 76.3}}}, "ground_state": {"method": "r²SCAN", "program": "dft", "energy_above_hull_meV_per_atom": 0, "magnetic_order": "none"}, "notes_on_the_results": {"notes": ["Another cut of this face gives 1.27 J/m², as the mean of its two sides."]}, "run_times": {"this_property": ["The learned potential PET-OMat, first guess at the structure, which DFT may not use (6 atoms): 8 s on 4 vCPUs (AMD EPYC).", "The learned potential PET-OMat, screening and relaxations of candidate slabs, 3 runs (at most 112 atoms): from 43 s (1 face) to 2.4 min (12 faces) on 16 vCPUs, summing to 4.1 min.", "r²SCAN relaxation in a fixed cell, 7 runs (cell with vacuum): from 22 s (24 atoms, 49 k-points, 4 steps) to 4.7 min (60 atoms, 24 k-points, 5 steps) on 16 vCPUs, summing to 13 min.", "r²SCAN single point, 10 runs: from 20 s (24 atoms, 100 k-points, cell with vacuum) to 4.8 min (60 atoms, 48 k-points, cell with vacuum) on 16 vCPUs (AMD EPYC), summing to 17 min.", "r²SCAN single point, 3 runs (6 atoms): from 14 s (1,500 k-points) to 47 s (2,100 k-points) on 4 vCPUs (AMD EPYC), summing to 1.8 min.", "Together these used 9.3 vCPU-hours.", "These runs were for 7 cuts of its faces together."]}}